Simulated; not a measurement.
{"formula": "Cs4RbCl5", "space_group": "I4/mmm", "property": "refractive index and optical absorption", "method": {"name": "r²SCAN+rVV10 by independent particles, moved to HSE06's gap, without excitons, local fields, phonons or spin–orbit coupling", "program": "dft", "known_error": "In our tests on 54 crystals with direct gaps over 1.2 eV, it missed the refractive index measured below the gap by 3% on average, while Abbe numbers were about a quarter too high, and absorption near the edge was often only half the measured."}, "notes": ["The onsets rest on HSE06's gap, which is too narrow in such halides, and leave out excitons, which lower a real edge and so take back part of that error. In our tests on five, that gap lay from 1.5 eV under the measured edge of absorption to 0.3 above it.", "The remaining notes are on the crystal's structure and ground state.", "The gap of a halide in r²SCAN+rVV10 is typically 25 to 35% too narrow, by our tests."], "structure": {"cell": {"a": 4.853, "c": 34.242}, "sites": [["Cs", "4e", 0, 0, 0.1986], ["Cs", "4e", 0, 0, 0.4009], ["Rb", "2a", 0, 0, 0], ["Cl", "2b", 0, 0, 0.5], ["Cl", "4e", 0, 0, 0.0964], ["Cl", "4e", 0, 0, 0.2996]], "relaxed_in": "r²SCAN+rVV10", "starting_structure": "a calculated one from the Alexandria database"}, "values": {"refractive_index_at_long_wavelengths": 1.57, "electronic_permittivity": 2.47, "refractive_index_at_589_nm": 1.59, "birefringence_at_long_wavelengths": 0.0, "birefringence_at_589_nm": 0.0, "abbe_number": 49, "onset_of_direct_absorption_at_1_per_μm_eV": 6.29, "onset_above_band_gap_eV": 0.08, "onset_of_direct_absorption_at_10_per_μm_eV": 6.76, "direct_absorption_at_589_nm_per_μm": 0, "efficiency_of_an_ideal_solar_cell_0.5_μm_thick_by_direct_absorption_percent": 0.0}, "ground_state": {"method": "r²SCAN+rVV10", "program": "dft", "energy_above_hull_meV_per_atom": 38, "magnetic_order": "none"}, "notes_on_the_results": {"notes": ["Every transition is moved up by 0.83 eV, which makes the least direct gap 6.25 eV, as in HSE06. The band gap in HSE06 is 6.21 eV, and without phonons nothing is absorbed between the two.", "The transition across r²SCAN+rVV10's least direct gap, at Γ, is allowed: its Kane energy 2|p|²/m is 3.11 eV, as a mean over polarisations (2.2 across c and 5.0 along c). That is summed over the 5 transitions within about 0.03 eV of the lowest. Another strong transition lies only 0.05 eV higher, and isn't counted.", "The polarisations' onsets lie close together: their spread, from where one reaches 1 per μm to where all do, is 0.03 eV.", "Up to 13 eV, the mean ε₂, smoothed by 0.1 eV, has peaks of 2.4 at 8.8 eV, 3.1 at 10.1 eV and 3.1 at 11.3 eV."]}, "run_times": {"this_property": ["HSE06 single point with band energies (10 atoms, 25 k-points, bands at 4 k-points): 14 s on 16 vCPUs (Intel Xeon).", "r²SCAN+rVV10 single point with independent-particle optics (10 atoms, 49 k-points, 108 bands, k·p interpolation between the k-points): 73 s on 4 vCPUs (Intel Xeon).", "r²SCAN+rVV10 single point with independent-particle optics (10 atoms, 49 k-points, 1 k-point for the optics, 36 empty bands): 42 s on 4 vCPUs (Intel Xeon).", "Together these used 11 vCPU-minutes."]}}